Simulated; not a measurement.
{"formula": "Ca3Ni2Ge3", "space_group": "Cmcm", "property": "orbital make-up of the electronic states", "method": {"name": "r²SCAN, with Löwdin's projections of the states", "program": "our DFT code", "known_error": "In our tests on 61 crystals, our DFT code and VASP agreed within 0.05 eV on a centre and 1 point on a share nine times in ten, but another choice of orbitals often changes a share by 10 to 60% of itself, and typically moves a centre by 0.1 eV, or by 0.3 for an early metal's d and 0.7 for a metal's p."}, "notes": ["Our DFT code projects the states on free atoms' orbitals, made orthogonal by Löwdin's method, and our own script averages over energy, so counts and shares are approximate.", "A shell's centre is the mean energy of the middle 80% of its filled states, over all its element's atoms, and its marks are the means around their 10% and 90% points. Its count includes its share of the bonds, so a formally empty shell has one too.", "Energies are from the Fermi level, and states are counted down to −12 eV, or −17 for Ge 4s and Ge 4p. A shell may have gaps between its marks, so its centre is a mean and needn't be a level. Weight in a distant band can pull a mark far out, and the centre too.", "Densities of states are of both spins, and are converged to about 5%, except beside narrow peaks and in dips. Those at the Fermi level are averaged over about 0.1 eV, so beside a steep edge they take in its tail.", "The rest of the states lies in shells that aren't named, such as most elements' outer s, or in no orbital, as between the atoms. Most metals' empty p shells aren't projected on, so their neighbours' counts and shares take in part of that weight.", "The empty d shell of Ca is projected on for the shares, and not for the counts.", "The d shell of Ca is wide enough to take in part of the neighbours' states, so its weight at the Fermi level can be too high."], "values": {"filled_shells": {"Ni 3d": {"electrons_per_atom": 8.9, "centre_eV": -1.85, "lower_mark_eV": -2.9, "upper_mark_eV": -0.8}, "Ge 4s": {"electrons_per_atom": 1.7, "centre_eV": -8.41, "lower_mark_eV": -9.8, "upper_mark_eV": -4.9}, "Ge 4p": {"electrons_per_atom": 3.6, "centre_eV": -2.33, "lower_mark_eV": -4.3, "upper_mark_eV": -0.4}}, "states_at_the_fermi_level_per_eV_per_atom": 0.65, "mean_states_per_eV_per_atom_in_ranges_from_the_fermi_level": {"−1.5 to 0 eV": 0.8, "−0.3 to 0 eV": 0.63, "0 to 0.3 eV": 0.55, "0 to 1.5 eV": 0.39}, "shares_at_the_fermi_level_percent": {"Ge 4p": 38, "Ni 3d": 28, "Ca 3d": 24, "Ge 4s": 2, "the rest": 7}, "states_at_the_fermi_level_per_eV_per_atom_of_its_element": {"Ca 3d": 0.42, "Ni 3d": 0.73, "Ge 4s": 0.032, "Ge 4p": 0.66}}, "structure": {"cell": {"a": 4.211, "b": 10.673, "c": 14.119}, "sites": [["Ca", "4c", 0, 0.1332, 0.25], ["Ca", "8f", 0, 0.4213, 0.1097], ["Ni", "8f", 0, 0.2869, 0.5954], ["Ge", "4c", 0, 0.8285, 0.25], ["Ge", "8f", 0, 0.139, 0.0391]], "relaxed_in": "r²SCAN", "starting_structure": "a calculated one from the Alexandria database"}, "ground_state": {"method": "r²SCAN", "program": "our DFT code", "energy_above_hull_meV_per_atom": 36, "magnetic_order": "none"}, "notes_on_the_results": {"notes": ["Within 1.5 eV of the Fermi level the density of states, per eV and atom and averaged over about 0.1 eV, is highest (1.98) at the lower end of that range. Within 1.5 eV of the Fermi level it is lowest (0.27) at +0.75 eV."]}, "run_times": {"this_property": ["Our DFT code, r²SCAN single point with density of states, 2 runs (16 atoms, 243 k-points, 1,445-point k-mesh for the density of states): 59 to 72 s each on 16 vCPUs (AMD EPYC).", "Of these, the runs added for the analysis of the shells (methods run: r²SCAN) used 19 vCPU-minutes.", "Of these, the runs added for the analysis of the Fermi level (methods run: r²SCAN) used 16 vCPU-minutes.", "A calculation may also rest on runs that weren't added for it."]}}